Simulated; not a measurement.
{"conductor": "NiSi2 (fluorite)", "boundary": "Σ5 (310)[001] symmetric tilt boundary", "disorientation_deg": 36.9, "series": ["The resistance of grain boundaries in NiSi2 (fluorite): symmetric tilt about [001]", "The resistance of grain boundaries in NiSi2 (fluorite): the misorientation of the (310) twin, on other planes through [001]", "The resistance of the Σ5 (310)[001] symmetric tilt boundary in cubic conductors"], "method": "Landauer transmission at zero bias between two semi-infinite perfect crystals, from plane-wave PAW DFT in our DFT code, in r²SCAN, PBEsol and LAK (the meta-GGA of Lebeda, Aschebrock and Kümmel), all on one structure. The junction's potential comes from a slab of 174 atoms, with about 15 Å or more of each crystal, k-points that span 38 Å or more, a Gaussian smearing of 0.1 eV and no search for lower electronic states. The program then solved that slab again with Fermi–Dirac occupations at 300 K, on k-points that it chose for an error of 1% in the resistance (416 inequivalent ones in r²SCAN, where the table of runs counts the first run's). Each crystal's potential comes from a bulk run of its own. The plane waves fade out smoothly around 480 eV in r²SCAN, 360 eV in PBEsol and 570 eV in LAK. The conductance per area, G, is averaged over the electrons' energies at 300 K, with the atoms at rest, and is summed over 1,035 inequivalent k-points in r²SCAN, which the program refined. With G₁ and G₂ the perfect crystals' ballistic conductances, the specific resistance is 1/G − (1/G₁ + 1/G₂)/2, a formula that takes the arriving electrons' directions to be randomised. 1 fΩ m² is 10⁻¹⁵ Ω m².", "structure_found_by": "The clean boundary is flat, ordered and at 0 K. 4,698 trials on interatomic potentials, ranked by the learned potential PET-MAD, proposed its forms, at the crystal's own composition. r²SCAN relaxed the best in a periodic bicrystal, whose boundaries are about 12 Å apart, and this is the lowest that ended soundly, or the simplest that ties with it. It was then set between two perfect crystals at r²SCAN's lattice, which were held at the offset of that bicrystal's grains, and r²SCAN relaxed the 19 Å between them again, in a slab with about 7 Å or more of each.", "tests": "On 15 ordered grain boundaries in 11 conductors, 25 Å of each crystal in the slab changed the resistance by at most 0.5%. Relaxing a region about 10 Å thicker around each of those boundaries changed its resistance by at most 2%. As a second code, SIESTA with TBtrans repeated 200 of our smaller ordered boundaries in PBEsol, on the same structures and by the same formula. Of those, 95 had a guest, and 183 were drawn at random. It gave no result on 2 more. Our DFT code's whole resistance differed from SIESTA's by a median 1.3%, and by at most 20%.", "lab_check": "We found no usable measurement of the resistance of a boundary or fault in such a compound. On elemental metals' clean boundaries this method missed its lab check, as in earlier studies, since real polycrystals resisted up to several times as much.", "doubts": ["Some of these results are doubtful; see the notes after them."], "results": {"r²SCAN": {"specific_resistance_fOhm_m2": 4.04, "conductance_per_fOhm_m2": 0.1682, "perfect_crystal's_ballistic_conductance_per_fOhm_m2": 0.525, "percent_of_channels_reflected": 67.9, "program's_estimate_of_the_k_sum's_error_in_the_conductance_percent": 0.8}, "PBEsol": {"specific_resistance_fOhm_m2": 3.51, "conductance_per_fOhm_m2": 0.1889, "perfect_crystal's_ballistic_conductance_per_fOhm_m2": 0.561, "percent_of_channels_reflected": 66.3, "program's_estimate_of_the_k_sum's_error_in_the_conductance_percent": 0.8}, "LAK": {"specific_resistance_fOhm_m2": 4.4, "conductance_per_fOhm_m2": 0.157, "perfect_crystal's_ballistic_conductance_per_fOhm_m2": 0.507, "percent_of_channels_reflected": 69.0, "program's_estimate_of_the_k_sum's_error_in_the_conductance_percent": 0.8}}, "range_across_methods_as_percent_of_their_mean": 22.3, "resistivity_that_one_such_boundary_across_a_line_every_10_nm_would_add_uOhm_cm": {"r²SCAN": 40.4, "PBEsol": 35.1, "LAK": 44.0}, "copper_calculated_likewise": {"boundary": "Σ5 (210)[001] symmetric tilt boundary", "specific_resistance_fOhm_m2": {"r²SCAN": 0.142, "PBEsol": 0.14, "LAK": 0.146}, "this_boundary's_over_that": {"r²SCAN": 28, "PBEsol": 25, "LAK": 30}}, "the_boundary": {"about": "In r²SCAN, for the clean boundary in the periodic bicrystal. A bond joins unlike atoms within 2.92 Å. An atom is disturbed if its neighbours lie, as a root mean square, over a tenth of the shortest bond from their places in either grain.", "lattice_constants_A": [5.386, 5.386, 5.386], "energy_J_m2": 0.841, "excess_volume_A3_per_A2": 0.36, "repeat's_area_A2": 45.9, "the_boundary's_plane_is": "no mirror or glide plane", "disturbed_atoms_per_nm2": 56.7, "net_bonds_missing_per_nm2": 13.1, "shortest_distances_A": {"bicrystal": {"Ni–Ni": 2.43, "Ni–Si": 2.19, "Si–Si": 2.37}, "bulk": {"Ni–Ni": 3.81, "Ni–Si": 2.33, "Si–Si": 2.69}}}, "its_electrons": {"method": "r²SCAN", "percent_reflected_at_0.15_eV_below_the_Fermi_level_at_it_and_0.15_eV_above": [67, 68, 68], "least_and_most_Bader_charge_e": {"between_the_crystals": {"Si": [0.19, 0.64], "Ni": [-1.09, -0.3]}, "in_the_lower_crystal": {"Si": 0.49, "Ni": -1.0}}}, "structure": {"repeat_in_the_plane_A": [[5.3861, 0.0, 0.0], [0.0, 8.5162, 0.0]], "lower_crystal": {"fills_the_heights_below_A": 2.394, "vectors_A": [[-5.3861, 0.0, 0.0], [0.0, -8.5162, 0.0], [2.693, -2.5548, 0.8516]], "atoms_A": [["Ni", 2.776, 3.164, 4.523], ["Si", 4.122, 2.312, 6.226], ["Si", 6.815, 0.609, 9.632]]}, "atoms_between_A": [["Si", 1.429, 4.005, 2.813], ["Si", 4.12, 4.005, 2.809], ["Ni", 2.782, 8.257, 2.832], ["Si", 4.13, 1.442, 3.665], ["Si", 1.43, 1.441, 3.659], ["Ni", 0.076, 5.709, 3.659], ["Si", 1.431, 7.398, 4.519], ["Si", 4.117, 7.403, 4.537], ["Ni", 2.777, 3.133, 4.514], ["Si", 4.11, 4.847, 5.35], ["Si", 1.43, 4.844, 5.345], ["Ni", 0.095, 0.583, 5.359], ["Si", 4.126, 2.268, 6.217], ["Si", 1.441, 2.271, 6.222], ["Ni", 2.759, 6.534, 6.223], ["Ni", 0.082, 3.99, 7.004], ["Si", 4.126, 8.234, 7.069], ["Si", 1.416, 8.234, 7.086], ["Si", 4.118, 5.668, 7.906], ["Si", 1.402, 5.677, 7.91], ["Ni", 2.804, 1.394, 7.914], ["Si", 1.449, 3.124, 8.693], ["Si", 4.134, 3.131, 8.719], ["Ni", 0.04, 7.38, 8.756], ["Ni", 2.774, 4.797, 9.548], ["Si", 1.423, 0.547, 9.6], ["Si", 4.075, 0.585, 9.81], ["Ni", 0.151, 2.324, 10.314], ["Si", 3.997, 6.574, 10.437], ["Si", 1.386, 6.476, 10.451], ["Si", 1.478, 3.971, 11.313], ["Si", 3.98, 3.709, 11.399], ["Ni", 2.563, 8.137, 11.413], ["Si", 1.251, 1.469, 12.09], ["Ni", 4.143, 1.45, 12.106], ["Si", 5.261, 5.549, 12.184], ["Ni", 2.557, 3.314, 13.259], ["Si", 3.904, 8.013, 13.385], ["Si", 1.433, 7.874, 13.452], ["Ni", 5.315, 6.327, 14.231], ["Si", 3.954, 1.849, 14.318], ["Si", 1.302, 1.831, 14.431], ["Si", 1.294, 4.495, 14.913], ["Si", 3.918, 4.489, 14.917], ["Ni", 2.616, 0.177, 15.314], ["Ni", 5.3, 2.775, 15.953], ["Si", 3.977, 6.982, 15.976], ["Si", 1.253, 6.978, 15.998], ["Ni", 2.614, 5.269, 16.791], ["Si", 3.984, 1.069, 16.88], ["Si", 1.241, 1.056, 16.907], ["Si", 3.955, 3.612, 17.636], ["Si", 1.266, 3.611, 17.632], ["Ni", 5.3, 7.857, 17.723], ["Si", 3.94, 6.153, 18.496], ["Si", 1.282, 6.152, 18.496], ["Ni", 2.612, 1.919, 18.563], ["Si", 1.267, 0.208, 19.388], ["Si", 3.953, 0.208, 19.384], ["Ni", 5.306, 4.475, 19.351], ["Si", 3.96, 2.79, 20.22], ["Si", 1.262, 2.79, 20.22], ["Ni", 2.608, 7.018, 20.22], ["Si", 1.256, 5.334, 21.066], ["Si", 3.965, 5.335, 21.064], ["Ni", 5.304, 1.086, 21.059]], "upper_crystal": {"fills_the_heights_above_A": 21.487, "vectors_A": [[5.3861, 0.0, 0.0], [0.0, 8.5162, 0.0], [-2.693, 2.5548, 0.8516]], "atoms_A": [["Ni", 2.61, 5.352, 16.803], ["Si", 1.264, 6.204, 18.506], ["Si", -1.429, 7.907, 21.913]]}}, "notes_on_the_results": {"doubts": ["In the transmission's longer slab r²SCAN leaves a force of 0.13 eV/Å on a relaxed atom."]}, "run_times": ["r²SCAN relaxation between two leads, in our DFT code (114 atoms): 13 s on one H200.", "r²SCAN transmission in our DFT code (174 atoms): 2,004 s on one H200.", "PBEsol transmission in our DFT code (174 atoms): 349 s on one H200.", "LAK transmission in our DFT code (174 atoms): 3,900 s on one H200."]}